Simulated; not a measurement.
{"formula": "Sc2Ag4In3", "space_group": "P-3m1", "property": "optical response and colour of a metal", "method": {"name": "r²SCAN", "program": "dft", "known_error": "In our tests on 21 metals, its reflectance near 633 nm missed the measured one by 4 percentage points in the median, but by 19 to 28 in copper, TiN and AuAl₂, and in an earlier test by 38 in VN."}, "notes": ["The spectrum is that of independent particles, without local fields or spin–orbit coupling. The free electrons' damping isn't calculated, but taken as 0.1 eV. The transitions between bands are smeared by 0.1 eV, and their lifetimes, which would smooth peaks and dips, are left out.", "A reflectance is a flat surface's at normal incidence, and the colour is that of its mirror reflection in daylight. They and ε are means over polarisations. The film is free-standing and has that mean ε, and the sunlight is AM1.5G. The sphere is far smaller than the wavelength, and a value for a range is a mean over photon energy.", "r²SCAN puts the filled d bands of Ag too high, so any transitions from them begin too low, in a true metal by some tenths of an eV.", "The lowest plasmon is taken as the first energy at which ε₁ rises through zero with an ε₂ under 2, or under 5 if that zero is sharp. The strongest peak of energy loss can lie far higher. Over 8 eV ε₁ often grazes zero, so the plasmon can be many eV wide, and another zero could have counted. Its energy hasn't been tested against measurement."], "values": {"unscreened_plasma_energy_of_free_electrons_eV": 3.76, "least_unscreened_plasma_energy_over_polarisations_eV": 3.62, "polarisation_of_plasmon_and_onset": "none, as they are those of the mean ε", "lowest_plasmon_eV": 11.22, "interband_onset_eV": null, "reflectance_percent": {"450 nm": 52, "550 nm": 56, "633 nm": 56, "650 nm": 57}, "permittivity_at_633_nm": {"ε1": -2.2, "ε2": 20}, "interband_ε2": {"0.5 eV": 48, "0.75 eV": 47, "1 eV": 43, "1.25 eV": 45, "1.5 eV": 30, "2 eV": 20, "3 eV": 14, "5 eV": 5.2}, "plasmonic_quality_−ε1/ε2_at_633_nm": 0.11, "colour_CIELAB": {"L*": 79, "a*": -1, "b*": 3, "C*": 3}, "sunlight_absorbed_by_an_opaque_piece_percent": 39, "daylight_through_a_10_nm_film_percent": 23, "width_of_hyperbolic_range_eV": 0.0, "absorption_of_a_small_sphere_in_water_um2_per_um3": {"400 to 700 nm": 16, "700 to 1350 nm": 4.4}, "mean_interband_ε2_from_800_to_2500_nm": 43}, "structure": {"cell": {"a": 4.821, "c": 8.886}, "sites": [["Sc", "2d", "1/3", "2/3", 0.2153], ["Ag", "2c", 0, 0, 0.3284], ["Ag", "2d", "1/3", "2/3", 0.8935], ["In", "1a", 0, 0, 0], ["In", "2d", "1/3", "2/3", 0.5712]], "relaxed_in": "r²SCAN", "starting_structure": "a calculated one from the Alexandria database"}, "ground_state": {"method": "r²SCAN", "program": "dft", "energy_above_hull_meV_per_atom": 63, "magnetic_order": "none"}, "notes_on_the_results": {"notes": ["The free electrons' plasma energy is 3.76 eV (3.8 across c and 3.6 along c). The mean ε₁ first rises through zero at 0.78 eV, but with an ε₂ of 49 that is too damped to count as a plasmon. The lowest zero that is sharp, or has little loss, is the plasmon at 11.22 eV.", "The mean ε₂ of the transitions between bands is already over 1 at 0.3 eV, the lowest energy that is looked at, so no onset is given. A clear window, in which it stays under 1 just above the plasmon, is looked for only where the plasmon lies under 5 eV.", "The absorption of a small sphere of it in water has no strong, clear peak between 0.5 and 5 eV, but rises to 96 μm² per μm³ by 5 eV. The sphere's plasmon needs ε₁ near −3.5 and a small ε₂.", "From 0.53 eV to 1.05 eV, ε₁ is negative for one polarisation and positive for another, and that is the widest of several such stretches. But to count as hyperbolic it has to be larger in size than ε₂ in both, and no such range is 0.05 eV wide. Within that stretch it comes nearest at 0.58 eV, where ε is −13 + 63i across c and 9.2 + 41i along c."]}, "run_times": {"this_property": ["r²SCAN single point with independent-particle optics (9 atoms, 405 k-points, 131 bands, k·p interpolation between the k-points): 65 s on 4 vCPUs (AMD EPYC)."]}}